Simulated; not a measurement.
{"property": "XPS core-level shifts at a defect", "host": "β-Ga₂O₃", "formula": "Ga2O3", "space_group": "C2/m", "defect": "S on a site of O next to Zn on a site of Ga", "symbol": "S_O–Zn_Ga(+1)", "charge": 1, "series": ["Core-level shifts of S in β-Ga₂O₃", "Core-level shifts of Zn in β-Ga₂O₃", "Core-level shifts of the host's atoms around a guest on a site of O next to Zn on a site of Ga in β-Ga₂O₃"], "method": "Every value is calculated by DFT, and not measured, in the plane-wave PAW program VASP 6.6.1. The cell has 170 sites, on a lattice from r²SCAN in our DFT code, with one mean-value k-point, a cutoff of 410 eV, a finer grid for the density than usual and the PAW files Ga_d_GW, O, S_GW and Zn. The start is the lowest state of this charge in an earlier search of many sites, shapes and spins, in r²SCAN and HSE06. Its relaxation is in the meta-GGA r²SCAN, as a closed shell. That state's bonds, charges and core levels are used to choose at most three atoms, within 5.5 Å of the defect. On that structure, r²SCAN, the screened hybrid HSE06 and the GGA PBEsol give each one's binding energy as the difference of two total energies (ΔSCF), without and with a whole core hole. Its electron leaves the cell, the valence electrons relax, and the atoms and the other core electrons are held. The hole has no spin, and there is no spin–orbit coupling. Such an energy holds a constant of the PAW file, so only its shift is given, from a reference in the same supercell. Our own code aligns each cell with the perfect one by its far atoms' core levels, and takes out the potential of a charged defect's images, as Kumagai and Oba's point charges (Phys. Rev. B 89, 195205) in the crystal's calculated static permittivity. Bader charges are from critic2, with the smooth valence density summed in the whole density's basins, so they can differ from all-electron ones. The warm-ups start from neutral atoms' density, which in a charged cell draws a harmless warning from VASP's mixer (BRMIX).", "definitions": "A positive shift is to a higher binding energy. It's that between two peaks of one sample, with one Fermi level, in the limit of few defects. A defect that moves the Fermi level also moves all the peaks together, which isn't counted. A charged defect's own potential is counted, with no screening by free carriers or by a nearby defect of the other sign. The initial-state part is from the Kohn–Sham core level in the ground state, and the screening part is the rest, which is negative where the electrons screen the hole better than at the reference. The final state is the one that an SCF with a closed shell reached, and there are no satellites, widths or intensities. Few atoms lie beside a dilute defect, so a shift doesn't show that its peak could be seen. A small v is a vacancy.", "lab_check": "This method missed its lab check, whose mark was a mean miss of 25%. On 36 shifts of a host's atom with one or two known bonds changed, r²SCAN's mean miss was 0.63 eV, or 56% of the measured shifts' mean size (59% in HSE06 and 52% in PBEsol). Of the 34 that were measured at 0.3 eV or more, it gave 33 the right sign and 1 almost no shift, but it gave the smaller shift of Si–H in silicon the wrong sign. All are lines of O, C, Si, Ge or As, so no metal's line was checked, and none was measured at a lone defect in a bulk crystal. They are of the same bond at a surface, at an interface or in a film, where its strain, screening and charge differ. Our shift was too large in 13 of the 14 where our defect was charged (mostly O–H), and too small in 15 of the 22 where it was neutral. On 6 shifts between two forms of a guest, mostly in heavily doped or implanted samples, r²SCAN's mean miss was 2.55 eV (89%), with every sign right. Most of that miss is from two shifts in SiO₂ between forms of opposite charge, which it made about 2.5 times too large.", "known_error": "In our tests in r²SCAN, a cell about twice as large moved 35 shifts at 16 charged defects by a mean 0.02 eV (1.5% of their mean size) and at most 0.08, and 12 shifts at 6 neutral ones by a mean 0.04 eV (6%) and at most 0.15, at a deep defect in silicon. A cutoff of 600 eV with harder PAW files for the light elements moved 20 shifts by a mean 0.01 eV (0.7%). Like atoms' core levels in the perfect cells differ by up to 0.04 eV, and mostly by under 0.01, so a shift of under 0.1 eV means little. Searching 61 defects again, with three times the random moves, found a lower state at 7 of their 183 stable charges (4%).", "notes": ["In our tests on a few gas molecules, the frozen core of this PAW file for S made S 2p shifts about 6% larger than all-electron ΔSCF's in PySCF."], "lines": [{"line": "S 2p", "atom": "S1", "which": "the defect's own S", "neighbours_in_r²SCAN": "1 O at 1.71 Å, 2 Ga at 2.24 to 2.38 Å and 1 Zn at 2.65 Å", "Bader_charge_in_r²SCAN_e": -0.06, "against": "the line of S_O(0) in the same crystal", "shift_eV": {"r²SCAN": 2.54, "HSE06": 2.7, "PBEsol": 2.35}, "agreement_between_methods": "The three methods agree on the sign. They span 0.35 eV, or 14% of their mean size.", "parts_in_r²SCAN_eV": {"initial_state": 2.48, "screening": 0.06}, "alignment_and_images_included_in_r²SCAN_eV": 0.23, "reference_sites_in_r²SCAN": [{"neighbours": "3 Ga at 2.18 to 2.28 Å", "Bader_charge_e": -0.97}]}, {"line": "Zn 2p", "atom": "Zn2", "which": "the defect's own Zn", "neighbours_in_r²SCAN": "5 O at 1.96 to 2.14 Å and 1 S at 2.65 Å", "Bader_charge_in_r²SCAN_e": 1.36, "against": "the line of Zn_Ga(-1) in the same crystal", "shift_eV": {"r²SCAN": 1.13, "HSE06": 1.13, "PBEsol": 1.11}, "agreement_between_methods": "The three methods agree on the sign. They span 0.02 eV, or 2% of their mean size.", "parts_in_r²SCAN_eV": {"initial_state": 1.53, "screening": -0.4}, "alignment_and_images_included_in_r²SCAN_eV": 0.64, "reference_sites_in_r²SCAN": [{"neighbours": "6 O at 2.00 to 2.21 Å", "Bader_charge_e": 1.38}]}, {"line": "O 1s", "atom": "O3", "which": "the O whose bonds the defect changes most, or one of several such, which is on or near a site of its own, 1.7 Å from the nearest part of the defect", "neighbours_in_r²SCAN": "1 S at 1.71 Å and 2 Ga at 1.96 to 2.18 Å", "Bader_charge_in_r²SCAN_e": -1.16, "against": "the line of O on the same kind of site in the perfect crystal", "shift_eV": {"r²SCAN": 2.06, "HSE06": 2.19, "PBEsol": 1.88}, "shift_from_the_mean_line_of_all_its_sites_eV": {"r²SCAN": 1.84, "HSE06": 1.96, "PBEsol": 1.66}, "agreement_between_methods": "The three methods agree on the sign. They span 0.31 eV, or 15% of their mean size.", "parts_in_r²SCAN_eV": {"initial_state": 2.41, "screening": -0.35}, "alignment_and_images_included_in_r²SCAN_eV": 0.3, "reference_sites_in_r²SCAN": [{"share": 0.33, "neighbours": "4 Ga at 1.87 to 2.08 Å", "Bader_charge_e": -1.31, "shift_from_the_mean_eV": 0.1}, {"share": 0.33, "neighbours": "3 Ga at 1.84 to 1.94 Å", "Bader_charge_e": -1.3, "shift_from_the_mean_eV": 0.12}, {"is_this_atom's": true, "share": 0.33, "neighbours": "3 Ga at 1.84 to 1.94 Å", "Bader_charge_e": -1.3, "shift_from_the_mean_eV": -0.22}]}], "structure_in_r²SCAN": {"shape": "One S lies 0.73 Å from a 3-fold site of O, with 1 O at 1.71 Å, 2 Ga at 2.24 to 2.38 Å and 1 Zn at 2.65 Å. One Zn lies on a 6-fold site of Ga, with 5 O at 1.96 to 2.14 Å and 1 S at 2.65 Å. Those two atoms are 2.65 Å apart. Of the host's other atoms, these have drawn apart: O–Ga from 1.94 to 2.79 Å. The site of O that holds S is of kind 3 of 3, which has 3 Ga at 1.84 to 1.94 Å in the perfect crystal. The site of Ga that holds Zn is of kind 2 of 2, which has 6 O at 1.94 to 2.07 Å in the perfect crystal.", "largest_force_eV_per_Å": 0.03, "triplet_above_the_closed_shell_at_this_structure_and_k_point_eV": 2.42, "nearest_and_most_shifted_atoms": {"columns": "atom, x, y and z (Å from the defect's middle), Bader charge (e), and initial-state shift (eV; Ga 2p, O 1s, S 2p and Zn 2p) from its own site in the perfect crystal, or for one of the defect's own atoms from its reference", "rows": ["S1 0.502 0.929 -0.802 -0.06 +2.48", "Zn2 -0.501 -0.928 0.802 +1.36 +1.53", "O3 1.844 1.815 -1.396 -1.16 +2.41", "O4 -2.372 -0.771 0.238 -1.28 +0.06", "O5 -0.047 -2.384 -0.527 -1.28 -0.14", "O6 -0.626 -2.457 2.126 -1.30 -0.04", "O7 1.476 -0.823 1.426 -1.30 -0.09", "O8 -0.629 0.805 2.043 -1.29 +0.27", "Ga9 -0.732 0.722 -2.665 +1.79 +0.86", "Ga10 -0.522 2.370 0.790 +1.92 +0.52", "O11 2.363 -0.880 -1.781 -1.29 +0.20", "O12 1.443 2.293 1.450 -1.31 +0.29", "Ga13 2.829 2.205 0.251 +1.90 +0.76", "Ga14 -0.462 -3.850 0.638 +2.00 +0.02", "O15 0.776 0.691 -3.727 -1.30 +0.52", "Ga16 2.718 -0.849 0.040 +1.91 +0.28", "Ga17 2.657 0.583 -2.997 +1.99 +0.76", "Ga18 2.656 3.880 -3.084 +1.96 +0.84", "O19 2.813 2.226 -4.212 -1.30 +0.76", "O20 3.753 3.749 0.253 -1.28 +0.55", "O21 4.471 3.711 -2.531 -1.29 +0.56"]}, "references": {"S_O(0)": "One S lies 0.43 Å from a 3-fold site of O, with 3 Ga at 2.18 to 2.28 Å. The site of O that holds S is of kind 3 of 3, which has 3 Ga at 1.84 to 1.94 Å in the perfect crystal.", "Zn_Ga(-1)": "One Zn lies on a 6-fold site of Ga, with 6 O at 2.00 to 2.21 Å. The site of Ga that holds Zn is of kind 2 of 2, which has 6 O at 1.94 to 2.07 Å in the perfect crystal."}, "primitive_cell_Å": ["0.0000 3.0398 0.0000", "-1.3888 0.0000 5.6410", "6.1283 -1.5199 0.0022"], "supercell_matrix": [[-2, -2, -1], [-4, 1, 0], [1, -1, -2]], "nearest_image_Å": 12.6}, "run_times": ["r²SCAN relaxation in VASP, with core levels and a triplet's single point, 3 runs (170 atoms): 1,319 to 2,400 s each on 16 vCPUs (AMD EPYC, Intel Xeon).", "r²SCAN relaxation of the perfect cell in VASP, with core levels (170 atoms): 1,010 s on 16 vCPUs (AMD EPYC).", "r²SCAN single point in VASP, and its Bader charges in critic2, 4 runs (170 atoms): 494 to 824 s each on 16 vCPUs (AMD EPYC, Intel Xeon).", "r²SCAN single points without a core hole and with each, in VASP, from a semilocal warm-up, 4 runs (170 atoms): 945 to 1,983 s each on 16 vCPUs (AMD EPYC, Intel Xeon).", "HSE06 single point without a core hole, in VASP, from a semilocal warm-up, 4 runs (170 atoms): 2,408 to 3,622 s each on 16 vCPUs (AMD EPYC).", "HSE06 single point with a core hole, in VASP, from a semilocal warm-up, 8 runs (170 atoms): 2,647 to 4,474 s each on 16 vCPUs (AMD EPYC, Intel Xeon).", "PBEsol single points without a core hole and with each, in VASP, from a semilocal warm-up, 4 runs (170 atoms): 742 to 1,074 s each on 16 vCPUs (AMD EPYC).", "PBEsol single point without a core hole, in VASP, from a semilocal warm-up (170 atoms): 371 s on 16 vCPUs (AMD EPYC)."]}